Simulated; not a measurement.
{"formula": "BaBiO2Cl", "space_group": "Cmcm", "property": "surface energy and band edges", "of": {"face": "(1 0 1)", "termination": "O, with BaBiCl at 0.10 Å beneath it as cut"}, "method": {"name": "r²SCAN on a slab, with HSE06 for the band edges that are marked so", "program": "dft", "known_error": "In our tests on ten faces, ionisation energies were on average 0.4 eV off in HSE06 and 0.8 in r²SCAN, and up to 1.1 and 1.7 too low (MgO), and seven faces' affinities 0.3 and 0.4 eV off on average, and up to 0.9 and 1.2; the surface energy is untested."}, "notes": ["The band edges are the crystal's own, and leave out the face's states in the gap.", "The cut breaks 7.4 Ba–Cl (3.31 to 3.44 Å), 3.7 Ba–O (2.66 Å) and 3.7 Bi–O (2.19 Å) bonds per nm², for the two new faces together.", "The slab is bare and stoichiometric. A learned potential (PET-OMat) chose its cut and starting positions, from which r²SCAN relaxed it, with its middle held. A reconstruction may have been missed.", "The remaining notes are on the crystal's structure and ground state.", "With spin–orbit coupling a gap in r²SCAN is usually too narrow, so it needn't be nearer the real one than the gap without."], "structure": {"cell": {"a": 5.919, "b": 13.066, "c": 5.712}, "sites": [["Ba", "4c", 0, 0.1186, 0.25], ["Bi", "4c", 0, 0.4244, 0.25], ["O", "8e", 0.2743, 0, 0], ["Cl", "4c", 0, 0.7535, 0.25]], "relaxed_in": "r²SCAN", "starting_structure": "a calculated one from the Materials Project", "slab": {"atoms": 80, "thickness_A": 16.4, "surface_cell": {"a": 8.23, "b": 13.07, "gamma": 90.0}}}, "values": {"surface_energy_J_per_m2": 0.72, "ionisation_energy_eV": 5.11, "electron_affinity_eV": 1.41, "ionisation_energy_hse06_eV": 5.56, "electron_affinity_hse06_eV": 1.22, "gap_at_face_eV": 3.18, "empty_surface_states_below_conduction_bottom_eV": 0.52, "tensile_surface_stress_averaged_over_directions_N_per_m": 0.4, "outer_atoms_move_out_from_slab_middle_A": {"O": 0.11}}, "ground_state": {"method": "r²SCAN", "program": "dft", "energy_above_hull_meV_per_atom": 0, "magnetic_order": "none"}, "notes_on_the_results": {"notes": ["The values leave out spin–orbit coupling, which takes the crystal's gap from 3.70 to 3.39 eV, and can move both band edges.", "Another cut of this face gives 0.66 J/m².", "The remaining notes are on the crystal's structure and ground state.", "Without spin–orbit coupling, a wide gap in r²SCAN of an oxide of Bi is typically within about 10% of the measured edge of absorption."]}, "run_times": {"this_property": ["The learned potential PET-OMat, first guess at the structure, which DFT may not use (10 atoms): 9 s on 4 vCPUs (AMD EPYC).", "The learned potential PET-OMat, screening and relaxations of candidate slabs, 3 runs (at most 128 atoms): from 46 s (1 face) to 4.8 min (13 faces) on 16 vCPUs (AMD EPYC), summing to 7.4 min.", "r²SCAN relaxation in a fixed cell, 8 runs (cell with vacuum): from 12 s (20 atoms, 9 k-points, 5 steps) to 86 s (80 atoms, 4 k-points, 6 steps) on 16 vCPUs, summing to 4.8 min.", "r²SCAN single point, 9 runs: from 8 s (10 atoms, 4×4×4 k-mesh) to 52 s (30 atoms, 8 k-points, cell with vacuum) on 4 vCPUs (AMD EPYC), summing to 3.8 min.", "r²SCAN single point, 6 runs (cell with vacuum): from 15 s (50 atoms, 2 k-points) to 52 s (80 atoms, 6 k-points) on 16 vCPUs, summing to 3.3 min.", "r²SCAN single point with band energies, 4 runs (cell with vacuum): from 35 s (30 atoms, 16 k-points, bands at 28 k-points) to 2.2 min (80 atoms, 6 k-points, bands at 17 k-points) on 16 vCPUs (AMD EPYC), summing to 5.2 min.", "r²SCAN single point with band energies (10 atoms, 36 k-points, bands at 1 k-point): 8 s on 4 vCPUs (AMD EPYC).", "HSE06 single point with band energies (10 atoms, 36 k-points, bands at 3 k-points): 17 s on 16 vCPUs (AMD EPYC).", "HSE06 single point, 4 runs (cell with vacuum): from 32 s (20 atoms, 9 k-points) to 76 s (50 atoms, 2 k-points) on 16 vCPUs (AMD EPYC), summing to 3.5 min.", "Together these used 6.8 vCPU-hours.", "These runs were for 4 cuts of its faces together."]}}